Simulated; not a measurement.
{"material": "amorphous Si₈₅B₁₅ oxynitride with 75% N", "family": "silicate glasses and oxynitrides", "design": {"base": "Si", "second": "B", "second_percent": 15, "third": null, "third_percent": 0, "fourth": null, "fourth_percent": 0, "nitrogen": 75}, "nominal_atomic_percent": {"B": 6.25, "N": 43.75, "O": 14.58, "Si": 35.42}, "method": "One cell of this glass, which learned potentials quenched from the melt and DFT then relaxed. One cell's values scatter about the glass's. Springs kept the hot anions from pairing. So fast a quench leaves more disorder than a real glass has, and the composition may really crystallise or unmix. VASP then calculated the cells in r²SCAN+rVV10 at one k-point, without spin. A cell counts as relaxed if no force is over 0.15 eV/Å. A learned potential proposes how the ions follow a strain or a field, and directions in which it slides are pinned. That can leave one cell's modulus a fifth too high. The moduli are Voigt's averages, an upper bound. Neighbours are counted within 1.32 times the cation's usual distance to its three nearest anions, and their means are over the cations. The mean bond length averages each kind of bond's median. The formation energy is from the elements' crystals and molecules, whose runs had their own cutoff and k-meshes, with no correction. The electrons' responses are plain r²SCAN's. The spectrum is of independent electrons on a finer mesh, with the empty bands raised by HSE06's shift. Tauc's line is fitted where α is 30,000 to 200,000 per cm, and no gap is given where it ends well below the cells' lowest transitions. The index is at 633 nm, from ε∞ in a finite field, with that spectrum's dispersion.", "check_against_measurements": {"summary": "Against measurements on dense films and bulk glasses of oxides and oxynitrides, this method's mean error, and its root-mean-square error in a change, were: density 1% low and 5% (45 cases); Young's modulus 18% low and 21% (29 cases); index 1% high and 3% (34 cases); dielectric constant κ 3% low and 37% (76 cases); Tauc gap 13% low and 23% (31 cases, and 1 with no value). Over amorphous materials of all sorts, they were 1% high and 2% for 50 bond lengths, and 1% high and 13% for 53 coordination numbers. No formation energy or thermal conductivity was compared.", "properties": {"density": {"bar": "met", "least_change_taken_as_resolved": "12%"}, "Young's modulus": {"bar": "missed, with an error in a change of 21% (23% among films), against a bar of 11% and 64% for predicting no change", "least_change_taken_as_resolved": "26%"}, "refractive index": {"bar": "missed, with an error in a change of 4.1% among films, against a bar of 3.5% and 19% for predicting no change", "least_change_taken_as_resolved": "7%"}, "dielectric constant κ": {"bar": "missed, with an error in a change of 37% (45% among films), against a bar of 15% and 90% for predicting no change", "least_change_taken_as_resolved": "45%"}, "Tauc gap": {"bar": "missed, with an error in a change of 23%, against a bar of 9% and 39% for predicting no change", "least_change_taken_as_resolved": "26%"}, "mean bond length": {"bar": "missed, with an error in a change of 2.7% among films, against a bar of 2% and 22% for predicting no change", "least_change_taken_as_resolved": "4%"}, "mean coordination number": {"bar": "missed, with an error in a change of 13% (15% among films), against a bar of 10% and 69% for predicting no change", "least_change_taken_as_resolved": "17%"}}}, "atoms_in_the_cell": {"B": 7, "N": 45, "O": 15, "Si": 36}, "density_g_per_cm3": 2.757, "youngs_modulus_gpa": 189.759, "mean_coordination": 3.791, "mean_bond_length_angstrom": 1.683, "formation_energy_ev_per_atom": -1.413, "static_dielectric_constant": 6.822, "refractive_index": 1.888, "tauc_gap_ev": 4.607, "bulk_modulus_gpa": 131.682, "shear_modulus_gpa": 75.312, "electronic_dielectric_constant": 3.473, "hse06_gap_between_levels_at_gamma_ev": 4.239, "failures": [], "structure_from_the_learned_potential": {"cubic_cell_side_angstrom": 10.569, "positions_angstrom": {"B": [[10.036, 5.748, 10.226], [7.537, 2.219, 5.286], [1.822, 8.132, 9.963], [2.817, 8.694, 4.748], [5.988, 7.286, 0.431], [4.006, 6.871, 9.483], [3.009, 2.947, 2.064]], "N": [[8.275, 3.782, 0.81], [3.644, 8.194, 3.601], [2.038, 1.05, 7.794], [0.529, 4.437, 4.727], [2.968, 3.66, 0.897], [7.606, 1.491, 6.517], [5.066, 7.536, 6.242], [9.775, 6.338, 0.977], [6.106, 5.644, 4.463], [3.019, 9.506, 5.943], [2.021, 2.918, 3.093], [6.369, 1.644, 4.58], [4.626, 1.713, 6.797], [5.102, 10.18, 2.265], [2.644, 7.174, 9.13], [7.927, 8.67, 6.095], [9.067, 7.901, 8.571], [1.286, 6.034, 6.981], [9.031, 5.257, 9.294], [9.438, 9.61, 3.778], [6.625, 9.68, 0.083], [6.19, 1.845, 0.683], [4.908, 7.771, 10.098], [1.658, 7.856, 4.736], [2.504, 3.455, 6.292], [3.199, 5.687, 4.883], [6.535, 8.268, 3.83], [0.576, 9.069, 6.993], [8.992, 10.379, 8.238], [1.88, 3.818, 8.746], [6.489, 3.768, 9.185], [8.318, 3.406, 4.93], [5.692, 7.172, 1.843], [4.273, 9.908, 8.391], [1.692, 5.88, 2.539], [5.604, 9.926, 5.931], [8.003, 0.961, 2.09], [8.093, 5.67, 3.025], [4.104, 2.111, 9.379], [1.723, 8.099, 0.897], [10.265, 1.756, 3.804], [0.944, 9.311, 9.662], [5.012, 4.633, 6.759], [0.855, 5.819, 10.084], [6.509, 3.469, 2.805]], "O": [[10.259, 4.107, 2.273], [10.536, 2.728, 6.654], [2.642, 0.086, 0.823], [2.422, 0.285, 3.283], [1.377, 0.877, 5.389], [0.055, 0.016, 1.608], [6.892, 6.128, 8.014], [8.849, 2.494, 8.963], [6.606, 1.131, 8.759], [7.178, 6.797, 10.493], [4.376, 3.274, 4.558], [4.433, 5.557, 9.175], [6.531, 8.809, 8.226], [9.886, 7.233, 5.414], [4.139, 1.969, 2.393]], "Si": [[6.36, 8.504, 5.486], [4.178, 3.239, 6.176], [6.561, 0.226, 1.254], [9.148, 8.6, 4.949], [4.41, 9.097, 6.814], [5.352, 2.517, 3.556], [1.687, 10.381, 6.561], [2.96, 3.245, 9.922], [7.304, 4.473, 3.984], [5.141, 8.547, 2.807], [0.756, 7.526, 6.146], [10.032, 3.07, 5.061], [9.484, 0.423, 2.856], [1.193, 9.787, 0.775], [9.027, 5.043, 1.761], [8.138, 1.287, 8.13], [7.401, 2.567, 1.63], [10.268, 9.21, 8.514], [1.47, 2.679, 7.386], [1.038, 4.35, 3.092], [1.873, 4.92, 5.731], [1.41, 1.451, 3.866], [0.957, 6.58, 1.128], [8.185, 3.823, 9.671], [2.579, 6.802, 3.716], [1.725, 5.691, 8.638], [5.552, 9.235, 9.484], [8.033, 9.009, 7.75], [4.822, 5.932, 5.59], [5.982, 0.944, 6.081], [5.727, 5.016, 8.278], [3.584, 0.346, 2.141], [5.817, 2.248, 9.671], [6.701, 6.685, 3.171], [8.029, 6.629, 9.093], [3.753, 0.971, 8.126]]}}, "structure_relaxed_by_dft": {"cubic_cell_side_angstrom": 10.563, "positions_angstrom": {"B": [[10.039, 5.744, 10.22], [7.539, 2.212, 5.283], [1.828, 8.132, 9.951], [2.812, 8.701, 4.74], [5.982, 7.25, 0.426], [3.999, 6.867, 9.476], [3.01, 2.958, 2.063]], "N": [[8.267, 3.796, 0.806], [3.638, 8.199, 3.582], [2.032, 1.049, 7.789], [0.53, 4.429, 4.718], [2.984, 3.677, 0.902], [7.602, 1.487, 6.515], [5.055, 7.528, 6.238], [9.774, 6.35, 0.971], [6.103, 5.641, 4.474], [3.013, 9.493, 5.951], [2.008, 2.905, 3.07], [6.364, 1.634, 4.573], [4.613, 1.703, 6.781], [5.11, 10.178, 2.264], [2.644, 7.18, 9.118], [7.924, 8.667, 6.094], [9.06, 7.896, 8.574], [1.282, 6.029, 6.969], [9.042, 5.252, 9.279], [9.433, 9.609, 3.771], [6.629, 9.676, 0.085], [6.194, 1.847, 0.68], [4.913, 7.751, 10.092], [1.654, 7.858, 4.728], [2.495, 3.437, 6.282], [3.196, 5.683, 4.881], [6.523, 8.256, 3.835], [0.565, 9.058, 6.988], [8.983, 10.373, 8.233], [1.881, 3.823, 8.736], [6.495, 3.767, 9.175], [8.308, 3.408, 4.937], [5.694, 7.16, 1.838], [4.27, 9.906, 8.401], [1.698, 5.872, 2.533], [5.598, 9.914, 5.937], [8.004, 0.969, 2.09], [8.084, 5.67, 3.028], [4.106, 2.124, 9.369], [1.726, 8.096, 0.897], [10.258, 1.764, 3.808], [0.937, 9.315, 9.662], [5.005, 4.619, 6.758], [0.865, 5.815, 10.078], [6.508, 3.477, 2.803]], "O": [[10.24, 4.117, 2.271], [10.526, 2.733, 6.661], [2.645, 0.091, 0.832], [2.444, 0.291, 3.3], [1.351, 0.852, 5.384], [0.073, 0.037, 1.62], [6.885, 6.123, 8.004], [8.846, 2.479, 8.975], [6.594, 1.129, 8.747], [7.18, 6.774, 10.489], [4.372, 3.276, 4.545], [4.418, 5.536, 9.172], [6.522, 8.798, 8.225], [9.877, 7.22, 5.391], [4.15, 1.972, 2.394]], "Si": [[6.353, 8.493, 5.493], [4.166, 3.229, 6.164], [6.569, 0.231, 1.252], [9.141, 8.601, 4.946], [4.402, 9.088, 6.823], [5.357, 2.521, 3.552], [1.68, 10.368, 6.562], [2.977, 3.277, 9.918], [7.298, 4.471, 3.991], [5.142, 8.541, 2.795], [0.748, 7.518, 6.138], [10.022, 3.073, 5.065], [9.482, 0.435, 2.861], [1.194, 9.784, 0.781], [9.017, 5.06, 1.756], [8.132, 1.283, 8.124], [7.401, 2.577, 1.629], [10.26, 9.208, 8.513], [1.466, 2.677, 7.392], [1.032, 4.344, 3.084], [1.869, 4.908, 5.722], [1.409, 1.446, 3.869], [0.964, 6.579, 1.125], [8.192, 3.824, 9.66], [2.577, 6.804, 3.71], [1.724, 5.688, 8.625], [5.547, 9.229, 9.487], [8.022, 8.999, 7.751], [4.812, 5.921, 5.594], [5.977, 0.937, 6.075], [5.722, 5.006, 8.272], [3.594, 0.351, 2.145], [5.815, 2.25, 9.663], [6.69, 6.676, 3.176], [8.027, 6.616, 9.084], [3.748, 0.974, 8.127]]}}, "run_times": ["melt and quench on the learned potential PET-MAD-S 1.6 (with VASP's single points, to correct its pressure), 5 runs (96 to 103 atoms): 5,996 to 6,581 s each on 4 vCPUs (AMD EPYC).", "r²SCAN+rVV10 relaxation in VASP, 6 runs (96 to 103 atoms): 166 to 483 s each on 16 vCPUs (AMD EPYC, Intel Xeon).", "r²SCAN response to a field in VASP, 4 runs (96 to 103 atoms): 646 to 1,127 s each on 16 vCPUs (AMD EPYC).", "r²SCAN+rVV10 force constants in VASP, 4 runs (96 to 103 atoms): 278 to 650 s each on 16 vCPUs (AMD EPYC, Intel Xeon).", "r²SCAN+rVV10 elastic constants in VASP, 6 runs (96 to 103 atoms): 389 to 716 s each on 16 vCPUs (AMD EPYC, Intel Xeon).", "HSE06 levels in VASP, 4 runs (96 to 103 atoms): 82 to 117 s each on 16 vCPUs (AMD EPYC).", "r²SCAN optical spectrum in VASP, 4 runs (96 to 103 atoms): 309 to 516 s each on 16 vCPUs (AMD EPYC, Intel Xeon).", "melt and quench on the learned potential PET-MAD-S 1.6 (101 atoms): 6,963 s on 4 vCPUs (AMD EPYC)."]}